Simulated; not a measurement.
{"formula": "EuWO4", "space_group": "I4_1/a", "property": "the electronic and static permittivities, Born charges and optical vibrations at Γ", "method": {"name": "the dielectric response, starting from the crystal as relaxed in PBE+D3", "program": "our DFT code", "as_run": ["Our DFT code calculated the response to a field and the vibrations at Γ by perturbation theory in PBE+D3, for the relaxed crystal, in its magnetic order."], "in_general": "Perturbation theory gives the electronic permittivity and, except in most magnets, the Born charges. Where it can't take the ground state's functional, another stands in. Harmonic vibrations give the ions' part. Against measurements, r²SCAN's electronic permittivity was typically 5% off (HSE06's 2%), at worst 31% high or 66% low, and the top frequency 3%. Across 120 crystals, r²SCAN's static permittivity was typically 4% off below 20, and 21% above. Our DFT code gives the electrons' response and force constants. A repeat uses VASP. Our own scripts take slopes where runs give only forces or Berry phases, impose symmetry and sum rules, find the modes, and apply Gonze and Lee's formulas.", "caveats": ["In our tests r²SCAN's ε∞ was 7% above measurement in GaAs, but 29% in Cu₂O, whose band edge has d states."]}, "notes": ["Our DFT code calculated the response to a field and the vibrations at Γ by perturbation theory in PBE+D3, for the relaxed crystal, in its magnetic order."], "caution": "Some of these results are doubtful; see the notes after them.", "structure": {"origin_choice": 2, "cell": {"a": 5.377, "c": 11.733}, "sites": [["Eu", "4a", 0, 0.25, 0.125], ["W", "4b", 0, 0.25, 0.625], ["O", "16f", 0.1487, 0.0096, 0.7087]], "relaxed_in": "PBE+D3", "starting_structure": "a calculated one from the Open Quantum Materials Database"}, "values": {"electronic_permittivity": null, "static_permittivity": null, "refractive_index": null, "birefringence": null, "lowest_optical_vibration_at_Γ_in_cm⁻¹": null, "highest_vibration_at_Γ_without_the_longitudinal_shift_in_cm⁻¹": null, "highest_vibration_at_Γ_with_the_longitudinal_shift_in_cm⁻¹": null}, "notes_on_the_results": {"notes": ["This tool's values are printed only as calculated, and are too unsure to count as results. In PBE+D3 the least direct gap is only 0.16 eV, which is under the limit that we set for relying on the response to a field.", "Electronic permittivity ε∞, with the ions held: 15.44 in the plane of a and b and 11.79 along c, with a mean of 14.22. Well below the gap and above the vibrations, the mean gives a refractive index of 3.771, and the birefringence is 0.494, with the lower index for a field along c. In PBE+D3, whose gaps are usually too narrow, the least direct gap is only 0.16 eV, so the index and the figures that follow from it may be too large. In our tests r²SCAN's ε∞ was 7% above measurement in GaAs, but 29% in Cu₂O, whose band edge has d states.", "Born charges in e, as means over directions: Eu +2.45, W +4.59, O −1.76 (principal values −3.26, −1.07 and −0.95).", "Static permittivity, with the ions free and the cell held: 21.2 in the plane of a and b and 16.2 along c, with a mean of 19.5. Of the 5.31 that the ions add to the mean, 2.45 comes from the vibration at 121 cm⁻¹ (kinetic energy 45% Eu, 42% O and 13% W), 0.84 from that at 210 cm⁻¹ (91% O) and 0.74 from that at 750 cm⁻¹ (88% O and 12% W). The lowest vibration that adds 0.1 or more is at 116 cm⁻¹ (59% Eu and 37% W), and adds 0.31. The polar vibrations' mean frequency, weighted by what each adds and taken over inverse squares, is 155 cm⁻¹.", "Optical vibrations at Γ, without the longitudinal shift, run from 70 to 822 cm⁻¹, and number 33. The lowest one's kinetic energy is 74% W, 14% Eu and 12% O, and the highest one's 100% O. With the field that a long polar wave brings, the polar vibrations reach 777 cm⁻¹ at most, so the highest frequency is still the 822 of one that isn't polar."], "on_the_method": {"caveats": ["This tool's values are printed only as calculated, and are too unsure to count as results.", "In PBE+D3, whose gaps are usually too narrow, the least direct gap is only 0.16 eV, so the index and the figures that follow from it may be too large.", "D3's coefficients change steeply with this crystal's size, which may have given it a false cell, energy, modulus or magnetic order."]}}, "run_times": {"this_calculation": ["Our DFT code, PBE+D3 DFPT Γ-point phonons, permittivity and Born charges with their ground state (12 atoms, 245 k-points, 384-point k-mesh for the field's response in a reduced basis, spin-polarised): 3.9 min on 16 vCPUs (AMD EPYC)."]}}